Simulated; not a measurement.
{"material": "amorphous Zn₅₂In₃₃Si₁₅ oxide", "nominal_atomic_percent": {"In": 14.25, "O": 56.8, "Si": 6.48, "Zn": 22.46}, "how_its_cells_were_made": "The learned potential PET-MAD-S 1.6 cooled 6 melts of about 98 atoms (starting temperature 2800 to 3300 K) at 61 to 72 K/ps, with its pressure corrected to DFT's, to 45% of their starting temperature, and then to 300 K in a few ps. VASP, in r²SCAN+rVV10 without spin, then relaxed each glass's atoms and volume at 0 K. Springs kept the hot anions from pairing. So fast a quench leaves more disorder than a real glass has, and the composition may really crystallise or unmix.", "cell": "Number 6 of 6. One cell's values scatter about the glass's.", "atoms_in_the_cell": {"In": 14, "O": 55, "Si": 6, "Zn": 22}, "structure": {"method": "A learned potential's quench, last relaxed in r²SCAN+rVV10 by our DFT code.", "cubic_cell_side_angstrom": 10.687, "positions_angstrom": {"In": [[2.99, 8.16, 5.4], [2.31, 0.96, 9.12], [1.21, 3.06, 6.18], [8.72, 5.1, 5.98], [4.37, 7.04, 8.06], [10.04, 3.23, 8.85], [5.14, 4.36, 5.41], [2.99, 4.83, 10.17], [5.59, 7.33, 0.28], [5.48, 9.95, 7.91], [0.57, 6.21, 8.46], [10.11, 4.94, 0.85], [7.33, 1.98, 6.19], [6.74, 4.24, 9.2]], "O": [[10.14, 6.72, 10.33], [5.07, 5.65, 9.59], [7.26, 0.88, 1.71], [2.18, 9.84, 4.57], [9.43, 9.12, 0.3], [4.39, 6.17, 6.13], [5.27, 10.6, 3.7], [8.66, 6.75, 1.73], [1.83, 8.42, 1.24], [4.07, 1.0, 7.88], [9.17, 10.56, 8.23], [8.27, 0.86, 4.22], [10.65, 4.56, 7.24], [9.19, 1.46, 10.33], [9.87, 6.45, 4.92], [3.83, 8.87, 7.11], [8.08, 2.25, 8.21], [2.4, 7.01, 3.59], [1.46, 7.03, 6.34], [9.9, 9.69, 5.71], [8.9, 3.17, 5.5], [9.57, 3.24, 2.05], [10.6, 0.59, 2.36], [6.01, 2.64, 4.74], [4.58, 8.61, 9.68], [5.88, 6.09, 1.91], [3.25, 3.17, 8.88], [1.25, 4.06, 4.35], [5.69, 9.02, 1.64], [7.54, 7.45, 10.15], [7.67, 5.39, 7.73], [4.82, 8.02, 4.08], [1.42, 9.81, 9.39], [0.36, 1.46, 5.17], [2.96, 1.7, 2.71], [9.83, 7.69, 7.95], [5.62, 3.29, 7.48], [3.44, 3.51, 1.08], [0.72, 1.84, 7.94], [10.0, 9.02, 3.06], [4.36, 4.48, 3.45], [6.38, 8.0, 7.4], [2.48, 6.66, 9.12], [0.85, 4.44, 9.98], [8.7, 4.17, 10.17], [6.75, 0.04, 6.48], [6.95, 5.75, 4.83], [4.05, 0.84, 0.32], [6.8, 0.18, 9.49], [3.36, 3.06, 6.23], [3.2, 6.26, 1.2], [1.68, 1.73, 0.29], [6.26, 3.29, 0.34], [7.24, 8.68, 3.83], [0.62, 6.09, 2.14]], "Si": [[1.97, 6.98, 1.98], [8.25, 0.86, 9.12], [8.92, 7.57, 0.3], [3.11, 1.89, 1.09], [5.76, 9.12, 3.26], [4.12, 2.63, 7.63]], "Zn": [[2.71, 3.54, 3.32], [6.54, 1.44, 3.4], [7.29, 6.59, 3.13], [2.65, 8.5, 10.07], [0.34, 9.59, 1.45], [7.94, 7.26, 8.21], [9.71, 2.31, 3.91], [10.62, 1.88, 1.02], [10.46, 7.98, 6.11], [9.95, 7.19, 3.18], [8.71, 10.47, 2.53], [6.06, 7.29, 5.65], [8.02, 9.86, 5.3], [7.97, 2.61, 0.9], [3.41, 0.27, 3.85], [10.36, 0.54, 6.79], [4.29, 6.37, 3.09], [10.29, 9.26, 9.12], [0.37, 10.37, 4.17], [5.3, 4.18, 1.69], [5.85, 0.14, 0.56], [1.15, 5.85, 4.84]]}}, "density": {"method": "The volume that VASP's r²SCAN+rVV10 gave after the learned potential's quench.", "known_error": "It was 4% from the measured density (root mean square) in 45 oxide glasses and dense films.", "g_per_cm3": 5.57}, "thermal_conductivity": {"method": "Calculated by the harmonic theory of Allen and Feldman, in r²SCAN+rVV10 without spin, by our plane-wave PAW DFT code. That relaxed the cell's atoms again at its volume, to 0.003 eV/Å, and found its force constants by perturbation theory, at 500 eV and Γ. They were interpolated to 4×4×4 wavevectors, with the long-ranged forces of the Born charges. A mode's diffusivity sums its couplings to the others by the heat flux, and we gave that sum's delta function a Gaussian's standard deviation of 1 meV, which is four spacings of the lower half of the modes. The modes have Bose–Einstein statistics, and the structure is frozen at every temperature. Anharmonicity, the long free paths of sound waves, any electrons' heat and a film's interfaces are left out.", "known_error": "It usually reads low, and it failed its check on films. For about 55 bulk oxide glasses at room temperature, it gave a median 0.8 of the measured value, and 0.65 to 1.1 for eight in ten. About a quarter of those were measured as diffusivities, which we multiplied by our own heat capacities. For 19 oxide and nitride films the median was 0.8 too, but that range was 0.5 to 1.6, and it predicted the changes between one laboratory's films no better than assuming none. In–Zn and In–Ga–Zn oxides read 0.45 to 0.75, and no oxide of Hf or Zr could be checked. Other temperatures are nearly unchecked, and the cold values can be much lower still, as Si₃N₄'s was at 100 K.", "at_300_k_w_per_m_k": 0.703, "along_x_y_and_z_at_300_k_w_per_m_k": [0.695, 0.679, 0.733], "by_temperature_w_per_m_k": {"100 K": 0.429, "150 K": 0.543, "200 K": 0.618, "250 K": 0.668, "300 K": 0.703, "400 K": 0.745, "500 K": 0.768, "600 K": 0.782}}, "dielectric_response": {"method": "Perturbation theory in r²SCAN+rVV10 by our DFT code, on a shifted 2×2×2 mesh, with the ions' part from the harmonic modes at Γ. One soft mode can dominate that part in a cell.", "known_error": "These weren't themselves checked against measurements. In 356 oxide cells both constants were a median 2% above those of a method in VASP, whose static constant erred by about 25% against measured oxides. That one was 1.6 to 1.8 times too high for five of nine films with much La or Zr, and only 0.4 to 0.6 of the four highest measured constants, those of Nb₂O₅, SrTa₂O₆, LaLuO₃ and a bismuth borate.", "electronic_dielectric_constant": 3.9, "static_dielectric_constant": 13.7, "mean_born_charges_e": {"In": 3.23, "O": -2.0, "Si": 3.14, "Zn": 2.08}}, "run_times": ["r²SCAN+rVV10 relaxation, perturbation theory with a field and Allen–Feldman sums in our DFT code (97 atoms): 600 s on 16 vCPUs (AMD EPYC)."]}